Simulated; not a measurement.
{"formula": "BaCaMgF6", "space_group": "P-31c", "property": "surface energy and band edges", "of": {"face": "(1 0 -1 1)", "terminations": ["F, with F at 0.41 Å and Mg at 0.55 Å beneath it as cut", "F, with F at 0.27 Å and Ca at 0.69 Å beneath it as cut"]}, "method": {"name": "r²SCAN on a slab, with HSE06 for the band edges that are marked so", "program": "dft", "known_error": "In our tests on ten faces, ionisation energies were on average 0.4 eV off in HSE06 and 0.8 in r²SCAN, and up to 1.1 and 1.7 too low (MgO), and seven faces' affinities 0.3 and 0.4 eV off on average, and up to 0.9 and 1.2; the surface energy is untested."}, "notes": ["The band edges are the crystal's own, and leave out the face's states in the gap, which either side may hold.", "The cut breaks 4.5 Ca–F (2.24 Å), 4.5 Mg–F (2.00 Å) and 3.0 Ba–F (2.62 Å) bonds per nm², for the two new faces together.", "The slab's two sides differ, so its energy and stress are their means, and any pair of numbers is in the order of the terminations.", "The slab is bare and stoichiometric. A learned potential (PET-OMat) chose its cut and starting positions, from which r²SCAN relaxed it, with its middle held. A reconstruction may have been missed.", "The remaining notes are on the crystal's structure and ground state.", "The gap of a halide in r²SCAN is typically 25 to 35% too narrow, by our tests."], "caution": "Some of these results are doubtful; see the notes after them.", "structure": {"cell": {"a": 5.649, "c": 10.852}, "sites": [["Ba", "2b", 0, 0, 0], ["Ca", "2c", "1/3", "2/3", 0.25], ["Mg", "2d", "2/3", "1/3", 0.25], ["F", "12i", 0.0322, 0.3843, 0.6464]], "relaxed_in": "r²SCAN", "starting_structure": "a calculated one from the Alexandria database", "slab": {"atoms": 90, "thickness_A": 22.3, "surface_cell": {"a": 5.65, "b": 12.23, "gamma": 76.7}}}, "values": {"mean_surface_energy_J_per_m2": 0.67, "ionisation_energy_eV": [8.71, 8.24], "electron_affinity_eV": [1.18, 0.71], "ionisation_energy_hse06_eV": [9.78, 9.29], "electron_affinity_hse06_eV": [0.91, 0.42], "filled_surface_states_above_valence_top_eV": 0.47, "empty_surface_states_below_conduction_bottom_eV": 0.23, "mean_tensile_surface_stress_averaged_over_directions_N_per_m": 0.4, "outer_atoms_move_out_from_slab_middle_A": [{"F": 0.2}, {"F": 0.16}]}, "ground_state": {"method": "r²SCAN", "program": "dft", "energy_above_hull_meV_per_atom": 76, "magnetic_order": "none"}, "notes_on_the_results": {"notes": ["The lowest of the face's empty states lies only 0.94 eV under the lower of the two vacuum levels. If it's on that side, it may reach well outside the face.", "The gap is wider than any in our tests, so the band edges may be off by more than in those.", "Another cut of this face gives 0.6 J/m², as the mean of its two sides."]}, "run_times": {"this_property": ["The learned potential PET-OMat, first guess at the structure, which DFT may not use (18 atoms): 9 s on 4 vCPUs (AMD EPYC).", "The learned potential PET-OMat, screening and relaxations of candidate slabs, 3 runs (at most 128 atoms): from 4.2 min (1 face) to 12 min (13 faces) on 16 vCPUs (AMD EPYC), summing to 21 min.", "r²SCAN relaxation in a fixed cell, 10 runs (6 k-points, cell with vacuum): from 30 s (54 atoms, 6 steps) to 1.9 min (90 atoms, 7 steps) on 16 vCPUs, summing to 11 min.", "r²SCAN single point, 17 runs (cell with vacuum): from 8 s (54 atoms, 6 k-points) to 2.9 min (90 atoms, 8 k-points) on 16 vCPUs, summing to 14 min.", "r²SCAN single point, 3 runs (18 atoms): from 23 s (40 k-points) to 30 s (56 k-points) on 4 vCPUs (Intel Xeon), summing to 76 s.", "r²SCAN single point with band energies, 5 runs (90 atoms, 8 k-points, bands at 22 k-points, cell with vacuum): 92 s to 6.2 min each on 16 vCPUs, summing to 17 min.", "r²SCAN single point with band energies (18 atoms, 32 k-points, bands at 1 k-point): 11 s on 4 vCPUs (Intel Xeon).", "HSE06 single point (18 atoms, 32 k-points): 19 s on 16 vCPUs (AMD EPYC).", "HSE06 single point, 5 runs (54 atoms, cell with vacuum): from 88 s (6 k-points) to 2.6 min (3 k-points) on 16 vCPUs (Intel Xeon), summing to 11 min.", "Together these used 20 vCPU-hours.", "These runs were for 5 cuts of its faces together."]}}